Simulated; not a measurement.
{"reaction": "[Mo(NMe2)4]2 → 2 Mo(NMe2)4", "what": "Splitting the dimer of tetrakis(dimethylamido)molybdenum, in the gas", "ligands": {"NMe2": "dimethylamido"}, "about": "Each species is calculated as one uncharged molecule in vacuum, in its lowest form found, whatever its form in a real solid, liquid or vapour. Molecules are chosen to fill series, and some have never been made.", "series": ["Splitting the dimer of M(NMe2)4, in the gas", "Splitting the dimer of MoZ4, in the gas"], "method": {"program": "The DFT code, in Gaussian basis sets, with all electrons and scalar relativity (X2C).", "structures": "Shapes, conformers and spins were searched with the learned potential OrbMol-v2. The lowest few of each spin were then relaxed in PBE0-D3(BJ), which also gave the harmonic vibrations. That used x2c-TZVPPall on C and H, and the energies' basis on other atoms.", "energies": "Single points on those structures, each with a search for lower electronic states, in x2c-TZVPPall (quadruple zeta from K on) with added diffuse functions, and with no counterpoise correction. Open shells are unrestricted, and so is a singlet where that lowers it. Each species has the spin that is lowest in ωB97M-V, which is the main method. ωB97M(2) is a double hybrid. Its second-order term can fail badly for a partly filled d shell, above all in the first row.", "thermal_terms": "An ideal gas at 1 bar, of rigid rotors with PBE0-D3(BJ)'s unscaled harmonic vibrations. The entropy of modes under about 100 cm⁻¹ is damped by Grimme's formula. Only one conformer counts, so entropies and free energies of floppy molecules are rough. All the methods share these terms, and the spin–orbit shift.", "charges_and_bond_orders": "Intrinsic charges and spin populations come from the DFT code's own form of intrinsic atomic orbitals, and bond orders are Wiberg–Mayer indices in similar orbitals.", "spin_orbit_coupling": "Its shift is that of self-consistent two-component PBE0, in a triple-zeta basis with spin–orbit core potentials on heavy atoms. A light degenerate radical has its first-order lowering instead, and a free F, Cl or Br atom has its hydride's shift plus that lowering (an atom's from the DFT code's built-in PBE atom)."}, "check_against_measurements": "This reaction counts as unchecked, as the check had too few cases like it. On 20 measured enthalpies of splitting dimers (halides of Li, Na, K, Al, Ga, In, Sn and Fe, and Al2Me6), ωB97M-V is off by a mean of 5 kJ/mol (3.1%), and passes the marks that were set beforehand.", "check_of_the_search": "Of 139 random reactions that were searched again, with 2.5 times the effort and other random starts, 0 of 263 species and 2 of 32 saddles came out over 4 kJ/mol lower. The largest fall in a barrier was 41 kJ/mol (13%). The reaction enthalpies moved by a mean of 0.1 kJ/mol (0.04%). That leaves out 1 whose repeat hadn't ended.", "products_less_reactants": {"enthalpy_at_298_K_kJ_per_mol": {"ωB97M-V": 21.9, "PBE0-D3(BJ)": 22.8, "r²SCAN-D4": 19.2, "ωB97M(2)": 19.9}, "agreement": "The 4 values agree on its sign. They span 4 kJ/mol, or 16% of ωB97M-V's.", "its_parts_kJ_per_mol": {"ωB97M-V electronic energy": 27.7, "spin–orbit shift": 0.0, "PBE0-D3(BJ) zero-point energy": -3.1, "heating to 298 K": -2.7}, "PBE0-D3(BJ)_entropy_at_298_K_J_per_mol_K": 160, "ωB97M-V_Gibbs_energy_at_1_bar_kJ_per_mol": {"298 K": -26, "500 K": -62, "700 K": -98}, "D3(BJ)_dispersion's_part_of_PBE0's_value_kJ_per_mol": 29.8}, "ceilings_on_the_rate": {"method": "A rough ceiling, as no path was searched: the equilibrium constant, times the rate at which the two products would rejoin if every collision of hard spheres 5 Å across did so, and at most kT/h. A barrier to rejoining, a change of spin or the need to line up makes the real rate lower, perhaps by powers of ten. It's the forward rate alone, in the high-pressure limit, so a small molecule at a reactor's pressure can be far slower, and a surface far faster. The rates aren't checked against measurements, and an error of 10 kJ/mol changes one 8-fold at 300 °C. The methods share their entropies, whose error can be tenfold too, and isn't in the spread.", "200 °C": "In every method it's at the cap that kT/h sets, 10^13.0 per s, so the energies don't limit it.", "300 °C": "In every method it's at the cap that kT/h sets, 10^13.1 per s, so the energies don't limit it.", "400 °C": "In every method it's at the cap that kT/h sets, 10^13.1 per s, so the energies don't limit it."}, "species": [{"species": "[Mo(NMe2)4]2", "name": "tetrakis(dimethylamido)molybdenum dimer", "formula": "C16H48Mo2N8", "spin": "singlet", "spins_tried": ["singlet", "quintet"], "starts_relaxed": {"by the learned potential": 166, "by DFT, until clearly higher": 6}, "in_PBE0-D3(BJ)": {"bonds_to_the_centre": [{"ligand": "NMe2", "count": 8, "distances_Å": {"Mo–N": 1.933}, "bond_order": 0.99, "relaxed_force_constant_N_per_m": 340, "ligand's_intrinsic_charge_e": -0.28}], "angles_degrees": {"N–Mo–N": [108, 109, 110, 111]}, "distance_between_the_centres_Å": 6.68, "bond_order_between_the_centres": 0.0, "centre's_charge_e": {"intrinsic": 1.11, "Bader": 1.9}, "dipole_moment_D": 0.21, "highest_filled_level_eV": -3.97, "orbital_gap_eV": 3.59, "zero_point_energy_kJ_per_mol": 1717.3, "entropy_at_298_K_J_per_mol_K": 1011, "strongest_harmonic_infrared_bands_[cm⁻¹,km/mol]": [[973, 442], [984, 325], [2970, 987], [2975, 826], [3010, 594]], "atoms_Å": "Mo 0.000 0.000 0.000; C -2.351 -0.338 1.815; N -0.917 -0.218 1.688; C -0.292 0.107 2.951; H -2.807 0.576 2.222; H -2.621 -1.163 2.488; H -2.801 -0.539 0.841; H -0.717 1.019 3.396; H 0.779 0.266 2.810; H -0.415 -0.706 3.680; C 0.862 2.850 0.055; N -0.057 1.872 -0.480; C -1.206 2.497 -1.094; H 1.702 2.353 0.542; H 0.381 3.511 0.790; H 1.266 3.491 -0.742; H -1.750 3.143 -0.390; H -0.907 3.125 -1.945; H -1.897 1.738 -1.464; C 2.218 -1.781 0.881; N 1.835 -0.595 0.151; C 2.887 -0.145 -0.729; H 1.396 -2.120 1.513; H 2.498 -2.607 0.210; H 3.082 -1.585 1.531; H 3.786 0.136 -0.161; H 3.188 -0.923 -1.446; H 2.562 0.730 -1.294; C -0.704 -0.741 -2.794; N -0.862 -1.033 -1.388; C -1.409 -2.353 -1.174; H -0.059 -1.475 -3.298; H -1.673 -0.751 -3.312; H -0.263 0.249 -2.928; H -0.784 -3.138 -1.625; H -2.411 -2.442 -1.618; H -1.497 -2.558 -0.107; Mo -0.787 -3.909 5.359; C -0.354 -5.196 8.013; N -0.176 -5.275 6.582; C 0.813 -6.265 6.220; H 0.585 -4.962 8.535; H -0.721 -6.150 8.419; H -1.084 -4.424 8.262; H 1.787 -6.068 6.691; H 0.955 -6.281 5.138; H 0.499 -7.270 6.534; C 1.761 -2.559 4.635; N 0.519 -2.481 5.370; C 0.561 -1.454 6.385; H 1.711 -3.354 3.890; H 2.618 -2.757 5.295; H 1.967 -1.618 4.107; H 1.392 -1.603 7.089; H 0.691 -0.460 5.934; H -0.371 -1.445 6.953; C -1.470 -5.990 3.345; N -0.976 -4.653 3.585; C -1.000 -3.853 2.383; H -1.476 -6.564 4.273; H -2.492 -5.985 2.938; H -0.836 -6.522 2.622; H -0.340 -4.275 1.613; H -2.009 -3.797 1.948; H -0.666 -2.834 2.586; C -3.041 -1.962 5.578; N -2.511 -3.255 5.941; C -3.539 -4.124 6.469; H -3.845 -2.038 4.832; H -3.461 -1.448 6.454; H -2.253 -1.330 5.165; H -4.364 -4.269 5.756; H -3.974 -3.708 7.388; H -3.120 -5.103 6.709"}}, {"species": "Mo(NMe2)4", "name": "tetrakis(dimethylamido)molybdenum", "formula": "C8H24MoN4", "spin": "singlet", "spins_tried": ["singlet", "triplet"], "starts_relaxed": {"by the learned potential": 66, "by DFT, until clearly higher": 3}, "in_PBE0-D3(BJ)": {"bonds_to_the_centre": [{"ligand": "NMe2", "count": 4, "distances_Å": {"Mo–N": 1.934}, "bond_order": 0.99, "relaxed_force_constant_N_per_m": 339, "ligand's_intrinsic_charge_e": -0.28}], "angles_degrees": {"N–Mo–N": [109, 110]}, "centre's_charge_e": {"intrinsic": 1.11, "Bader": 1.9}, "dipole_moment_D": 0.0, "highest_filled_level_eV": -3.98, "orbital_gap_eV": 3.64, "zero_point_energy_kJ_per_mol": 857.1, "entropy_at_298_K_J_per_mol_K": 585, "strongest_harmonic_infrared_bands_[cm⁻¹,km/mol]": [[973, 242], [984, 165], [2972, 979], [3010, 352], [3109, 153]], "atoms_Å": "Mo 0.000 0.000 0.000; C -0.675 2.126 1.977; N 0.197 1.696 0.908; C 1.407 2.483 0.855; H -1.002 3.164 1.826; H -0.179 2.082 2.957; H -1.565 1.496 2.016; H 2.061 2.119 0.060; H 1.965 2.449 1.802; H 1.183 3.540 0.649; C 0.157 -1.987 2.215; N 0.817 -1.376 1.085; C 2.239 -1.632 1.092; H -0.909 -1.752 2.205; H 0.575 -1.644 3.173; H 0.261 -3.081 2.190; H 2.447 -2.708 1.011; H 2.717 -1.133 0.247; H 2.718 -1.278 2.016; C 0.807 1.239 -2.587; N 0.858 0.075 -1.731; C 1.284 -1.101 -2.453; H 0.139 1.090 -3.448; H 0.452 2.106 -2.027; H 1.802 1.479 -2.986; H 0.631 -1.320 -3.311; H 1.284 -1.971 -1.794; H 2.303 -0.977 -2.846; C -2.850 0.606 -0.617; N -1.874 -0.397 -0.261; C -2.374 -1.734 -0.484; H -2.437 1.605 -0.468; H -3.752 0.518 0.005; H -3.170 0.519 -1.665; H -1.608 -2.472 -0.237; H -2.679 -1.893 -1.529; H -3.252 -1.938 0.144"}}], "notes_on_the_results": {"remarks": ["The lowest dimer found is a loose pair, with no bonded bridge."]}, "run_times": ["search over shapes, conformers and spins, with the learned potential OrbMol-v2, 2 runs (37 to 74 atoms): 682 to 5,252 s each on 4 vCPUs (AMD EPYC).", "PBE0-D3(BJ) relaxations and vibrations, in the DFT code (74 atoms): 495 s on one H200.", "single points in four functionals, with PBE0's charges and bond orders, in the DFT code (74 atoms): 180 s on one H100.", "PBE0-D3(BJ) relaxations and vibrations, in the DFT code (37 atoms): 632 s on 16 vCPUs (AMD EPYC).", "single points in four functionals, with PBE0's charges and bond orders, in the DFT code (37 atoms): 771 s on 16 vCPUs (AMD EPYC).", "PBE0 single points without and with spin–orbit coupling, in the DFT code (74 atoms): 205 s on 32 vCPUs (AMD EPYC).", "PBE0 single points without and with spin–orbit coupling, in the DFT code (37 atoms): 47 s on 16 vCPUs (AMD EPYC)."]}